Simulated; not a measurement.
{"step": "Rh(acac)* → Rh(CH3C(O)CHC(CH2)O)* + H*", "abbreviations": {"acac": "acetylacetonate, C5H7O2"}, "face": "Rh(100)", "about": "Part of a network of reactions for the thermal atomic layer deposition of Rh on itself. The slab was cut from the crystal at rev-vdW-DF2's lattice (a = 3.811 Å), and is 7.6 Å thick, with its lowest 60% of atoms held. In rev-vdW-DF2 its surface energy is 14% above that of the lowest face that was tried, (111). In rev-vdW-DF2's tests of this slab with Cl, CO and an adatom, a finer k-mesh than the energies' moved an energy of adsorption by up to 0.01 eV (0.6%), a wider cell (where the site was the same) by 0.007 eV (0.4%), and more held layers by 0.02 eV (1.1%), where the percentages are of those energies' mean size.", "method": "Plane-wave PAW DFT in our DFT code. rev-vdW-DF2 made the structures and vibrations, from starts that learned potentials proposed, and r²SCAN+rVV10, optB88-vdW and RPBE are single points on those structures. optB88-vdW is close kin to rev-vdW-DF2, so their agreement shows little, and RPBE has no dispersion, so it binds large fragments too weakly. A star marks what is adsorbed. Each fragment is alone in its cell on a clean face, where a film that grows is crowded and rough. Energies are electronic, with no zero-point energy unless they say so. The slab is Rh80, with its lowest 48 atoms held, in a cell of 1.16 nm² by 25 Å, with a dipole correction. Its k-mesh is 2×2 shifted for structures and 3×3 for energies, which are extrapolated from a Gaussian smearing of 0.2 eV. Each energy had a search for lower electronic states. rev-vdW-DF2's also tested for a magnet, and the other methods have spin only where it found one. Wavenumbers are with the slab held still, so by the reduced mass the stretch of a bond to one of its atoms is too low, by up to about half where that atom is much the lighter. Reactants and products are each at their lowest found, and apart, from runs that aren't among those timed here. Atoms count as bonded within 1.22 times the sum of their covalent radii plus 0.1 Å, and hollows of different stacking aren't told apart.", "search": "The learned potential PET-MAD began 18 scans and 40 guesses with the bonds half made, and refined the lowest, which it also tried at 24 other places. Another learned potential climbed from 32 copies of the lowest tops. DFT tried 3 of the lowest paths, and a lower one may exist. Moves between sites and conformers are taken to be faster than the step. One calculator jumped between all these structures, which is the likely cause of any warning on its trajectory's energy.", "known_errors": ["Against 15 barriers of small molecules on Ru, Rh, Ir and NiAl, derived from measurements (three are those of functionals that match molecular beams, one of them RPBE), the mean absolute error was 0.41 eV (46% of the mean size) in rev-vdW-DF2, 0.50 (55%) in r²SCAN+rVV10, 0.35 (39%) in optB88-vdW and 0.16 (18%) in RPBE. On average rev-vdW-DF2 put the 7 from the gas 0.56 eV (77%) too low, the 5 splittings on the surface 0.29 eV (31%) too low and the 3 recombinations 0.28 eV (22%) too high. In rev-vdW-DF2, 29 differences between them of over 0.2 eV (0.87 on average) were 58% off, and 86% had the right sign. So rev-vdW-DF2 missed our pass mark (0.2 eV and 25%, with differences under 50% off and 85% right in sign). RPBE met it. Trends between faces are barely tested. No measured case had a halogen, a precursor or a large ligand, or was on Mo or a silicide.", "In all 26 whole reactions that were checked against tabulated enthalpies (of metal halides, carbonyls and RuO₄), all four methods put the way from the gaseous precursor to the film too far uphill, by a mean 1.6 to 1.9 eV a molecule (47% to 57% of the mean size). Their spread doesn't show this error, and how it's shared among the steps is unknown.", "A random 162 steps were searched again on PET-MAD alone, about three times as hard and from another seed. In rev-vdW-DF2 its top was over 0.1 eV lower (about 14% of a typical barrier) in 24, and that much higher in 11. Only 10 of the lower ones were converged saddles that lead to the products, and those were at most 0.5 eV lower.", "As a test of the program alone, VASP made r²SCAN+rVV10 single points on the same structures for 1099 steps of smaller fragments without spin. Its barriers differed from our DFT code's by a mean 0.004 eV (0.6% of their mean size), and by at most 0.03."], "outcome": "The top is a saddle that was converged on DFT's forces, with a negative curvature along its mode. DFT relaxations from its two sides gave the structures before and after it. Those could stop at 0.05 eV/Å, so either may be a shelf and no true minimum.", "top_above_the_reactants_eV": {"rev-vdW-DF2": 0.3, "r²SCAN+rVV10": 0.26, "optB88-vdW": 0.32, "RPBE": 0.34, "range": "0.08 eV, 26% of their mean size (0.06 eV without RPBE)"}, "reaction_energy_eV": {"rev-vdW-DF2": -0.39, "r²SCAN+rVV10": -0.46, "optB88-vdW": -0.33, "RPBE": -0.24, "range": "0.22 eV, 62% of their mean size (0.13 eV without RPBE)", "signs": "agree"}, "rates": {"about": "By transition-state theory, at kT/h over the highest in free energy of the top and the two sides, with no tunnelling, diffusion or count of equivalent paths. Where two fragments meet, a constant is per site, and is to be multiplied by both coverages. The adsorbate's atoms vibrate harmonically on a rigid slab, with imaginary modes and those under 50 cm⁻¹ raised to that, which understates the entropy of what is loosely bound.", "°C": [200, 300, 400], "forward": {"rev-vdW-DF2_zero_point_change_to_the_top_eV": -0.1, "rev-vdW-DF2_prefactor_over_the_top_at_300_°C_per_s": "6.6e+12", "log10_rate_constant_per_s": {"rev-vdW-DF2": [10.7, 11.1, 11.4], "r²SCAN+rVV10": [11.1, 11.5, 11.7], "optB88-vdW": [10.5, 10.9, 11.2], "RPBE": [10.3, 10.8, 11.1], "range": [0.8, 0.7, 0.6], "range_without_RPBE": [0.6, 0.6, 0.5]}}, "backward": {"rev-vdW-DF2_zero_point_change_to_the_top_eV": 0.02, "rev-vdW-DF2_prefactor_over_the_top_at_300_°C_per_s": "1.3e+13", "log10_rate_constant_per_s": {"rev-vdW-DF2": [5.5, 6.8, 7.8], "r²SCAN+rVV10": [5.2, 6.6, 7.6], "optB88-vdW": [5.9, 7.2, 8.1], "RPBE": [6.7, 7.8, 8.6], "range": [1.5, 1.2, 1.0], "range_without_RPBE": [0.7, 0.6, 0.5]}}}, "in_rev-vdW-DF2": {"apart": {"Rh(acac)*": "Rh to 4 Rh; C to 1 Rh (×3); O to 1 Rh", "Rh(CH3C(O)CHC(CH2)O)*": "Rh to 4 Rh; C to 1 Rh (×4); O to 1 Rh", "H*": "H to 2 Rh"}, "along_the_path": {"before": {"eV_against_the_top_on_the_structures_mesh": -0.04, "parting_C11–H13_Å": 1.19, "bonded": "Rh to 4 Rh; C to 1 Rh (×3); H to 1 Rh; O to 2 Rh"}, "top": {"eV_against_the_top_on_the_structures_mesh": 0.0, "parting_C11–H13_Å": 1.4, "bonded": "Rh to 4 Rh; C to 1 Rh (×3); H to 1 Rh; O to 2 Rh"}, "after": {"eV_against_the_top_on_the_structures_mesh": -0.57, "parting_C11–H13_Å": 2.78, "bonded": "Rh to 4 Rh; C to 1 Rh (×2); H to 2 Rh; O to 2 Rh"}}, "at_the_top": {"bonds_to_the_slab_Å": {"Rh1–Rh(s)": [2.5, 2.52, 2.56, 2.58], "C8–Rh(s)": [2.17], "C10–Rh(s)": [2.3], "C11–Rh(s)": [2.23], "H13–Rh(s)": [1.71], "O15–Rh(s)": [2.09, 2.24]}, "own_bonds_Å": {"C2–C6": 1.51, "Rh1–O7": 2.08, "C6–O7": 1.27, "C6–C8": 1.46, "C8–C10": 1.47, "C10–C11": 1.47, "C11–H13": 1.4, "C10–O15": 1.34}, "bader_charge_e": -0.44, "bader_charges_e": {"Rh1": 0.23, "C2": -0.0, "C6": 0.81, "O7": -1.11, "C8": -0.11, "C10": 0.56, "C11": -0.09, "O15": -1.0}, "work_function_eV": {"clean": 5.37, "with_it": 4.52}, "d_band_centre_of_the_bonded_atoms_when_clean_eV": -1.69, "largest_move_of_a_slab_atom_Å": 0.2, "wavenumbers_cm-1": "662i 82 86 99 118 128 137 162 176 194 261 281 314 380 396 422 444 501 540 599 670 796 859 879 914 973 992 1065 1097 1133 1189 1257 1332 1360 1392 1402 1417 1437 1625 2927 2979 2985 3011 3031 3072", "structure_Å": "Rh1 0.00 0.00 1.71; C2 0.68 3.76 3.25; H3 0.58 4.82 2.97; H4 1.63 3.37 2.87; H5 0.70 3.68 4.35; C6 -0.46 2.91 2.73; O7 -0.35 1.66 2.90; C8 -1.62 3.61 2.19; H9 -1.70 4.64 2.56; C10 -2.91 2.96 1.94; C11 -4.18 3.55 2.38; H12 -4.08 4.44 3.00; H13 -5.16 3.93 1.47; H14 -4.85 2.79 2.81; O15 -2.88 1.64 1.65; Rh(s) -1.35 -1.46 0.06; Rh(s) -1.39 1.23 0.03; Rh(s) 1.34 -1.45 0.08; Rh(s) 1.38 1.26 0.02; Rh(s) -1.28 3.96 0.08; Rh(s) -4.02 3.96 0.19; Rh(s) -4.14 1.18 0.04"}}, "run_times": ["a search for a fragment's poses with the learned potential PET-MAD (95 atoms): 1,344 s on 16 vCPUs (Intel Xeon).", "a search for a step's saddles with the learned potential PET-MAD (95 atoms): 1,200 s on 16 vCPUs (AMD EPYC).", "rev-vdW-DF2 search for a saddle and its ends in our DFT code, with the learned potential PET-MAD choosing the steps (95 atoms): 3,604 s on 16 vCPUs (Intel Xeon).", "rev-vdW-DF2 relaxation of a slab in our DFT code (80 atoms): 67 s on 16 vCPUs (Intel Xeon).", "rev-vdW-DF2 single point on a slab in our DFT code, with a search for lower electronic states, 3 runs (80 to 95 atoms): 36 to 1,024 s each on 16 vCPUs (AMD EPYC, Intel Xeon).", "r²SCAN+rVV10 single point on a slab in our DFT code, with a search for lower electronic states, 2 runs (80 to 95 atoms): 157 to 815 s each on 16 vCPUs (AMD EPYC, Intel Xeon).", "optB88-vdW single point on a slab in our DFT code, with a search for lower electronic states, 2 runs (80 to 95 atoms): 129 to 209 s each on 16 vCPUs (Intel Xeon).", "RPBE single point on a slab in our DFT code, with a search for lower electronic states, 2 runs (80 to 95 atoms): 114 to 153 s each on 16 vCPUs (Intel Xeon).", "searches for saddles and their ends with a learned potential, and not DFT (95 atoms): 25 s on one shared H100.", "rev-vdW-DF2 force constants of an adsorbate by finite differences in our DFT code, 3 runs (95 atoms): 817 to 2,454 s each on 16 vCPUs (AMD EPYC, Intel Xeon)."]}